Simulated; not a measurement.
{"formula": "NbNiGe2", "space_group": "P4/nmm", "property": "electric field gradients and quadrupole couplings", "method": {"name": "r²SCAN", "program": "our DFT code", "known_error": "In our tests on 74 crystals, none a known magnet or with a U, 83 quadrupole couplings lay typically 10% from the measured ones, but small ones can be far off, and in four salts with nearly degenerate d orbitals Fe's Mössbauer splittings were mostly 1.6 to 3 times too large."}, "notes": ["The gradients are for atoms at rest. Vzz is the tensor's principal value of largest size. A coupling is the size of eQVzz/h, for the isotope's tabulated quadrupole moment Q (Stone, IAEA, INDC(NDS)-0833, 2021). A site's number counts its element's sites in the structure's order.", "The gradient at Ni is less sure than the known error says. In our repeats of gradients over 0.3 × 10²¹ V/m² that passed our other checks, our DFT code's and VASP's sizes differed by over a quarter at 17 of 48 sites of Ni and 12 of 44 of Ir, against 4% of all others.", "The gradients are those of the magnetic state, whose order, uneven filling of the orbitals or slight distortion can give a site a gradient or an asymmetry that the structure's symmetry forbids. Where it makes a site's atoms differ, the largest is given. An NQR line leaves out the hyperfine field of that order, which would split it.", "The remaining notes are on the crystal's structure and ground state.", "r²SCAN can give a metal moments that are too large, or that the real one lacks, and can choose the wrong order."], "caution": "Some of these results are doubtful; see the notes after them.", "values": {"sites": {"Nb": {"Vzz_1e21_V_per_m2": -3.75, "asymmetry": 0.0, "Vzz_axis": "along c", "isotope": "93Nb", "quadrupole_coupling_size_MHz": 29.0, "highest_NQR_line_MHz": 4.83}, "Ni": {"Vzz_1e21_V_per_m2": 1.79, "asymmetry": 0.0, "isotope": "61Ni", "quadrupole_coupling_size_MHz": 6.99, "highest_NQR_line_MHz": 3.5}, "Ge1": {"Vzz_1e21_V_per_m2": -11.3, "asymmetry": 0.0, "isotope": "73Ge", "quadrupole_coupling_size_MHz": 53.6, "highest_NQR_line_MHz": 8.94}, "Ge2": {"Vzz_1e21_V_per_m2": 5.68, "asymmetry": 0.0, "isotope": "73Ge", "quadrupole_coupling_size_MHz": 26.9, "highest_NQR_line_MHz": 4.48}}}, "structure": {"origin_choice": 2, "cell": {"a": 3.66, "c": 8.854}, "sites": [["Nb", "2c", 0.25, 0.25, 0.2686], ["Ni", "2a", 0.75, 0.25, 0], ["Ge", "2b", 0.75, 0.25, 0.5], ["Ge", "2c", 0.25, 0.25, 0.8304]], "relaxed_in": "r²SCAN", "starting_structure": "a calculated one from the Open Quantum Materials Database"}, "ground_state": {"method": "r²SCAN", "program": "our DFT code", "energy_above_hull_meV_per_atom": 23, "magnetic_order": "antiferromagnetic", "kind_of_order_is_decided_in_this_method": false}, "notes_on_the_results": {"notes": ["By Löwdin's projections, Nb's d orbitals hold 4.47 electrons, and dxy + dx²−y² − (dxz + dyz)/2 − dz² is −0.04, with z along the axis of Vzz. These counts move charge from anions to cations, so they compare only between sites with like neighbours, and to about 0.03 electron. A positive imbalance makes Vzz more positive, but uneven p orbitals, which aren't counted, often outweigh it.", "At Ni, Ge1 and Ge2, a coarser mesh of k-points may change the gradient by up to a quarter, or by 0.04 × 10²¹ V/m² where it is small.", "The remaining notes are on the crystal's structure and ground state.", "The magnetic order is undecided, since the lowest states are too close to rank with confidence."]}, "run_times": {"this_property": ["Our DFT code, r²SCAN single point with electric field gradients, 2 runs (16 atoms, spin-polarised): 32 s (392 k-points) and 74 s (864 k-points) on 16 vCPUs (AMD EPYC).", "Our DFT code, r²SCAN single point (16 atoms, 392 k-points, spin-polarised): 56 s on 16 vCPUs (AMD EPYC).", "Together these used 43 vCPU-minutes."]}}